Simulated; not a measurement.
{"formula": "Ta3AuC2", "space_group": "P6_3/mmc", "property": "orbital make-up of the electronic states", "method": {"name": "r²SCAN, with Löwdin's projections of the states", "program": "our DFT code", "known_error": "In our tests on 61 crystals, our DFT code and VASP agreed within 0.05 eV on a centre and 1 point on a share nine times in ten, but another choice of orbitals often changes a share by 10 to 60% of itself, and typically moves a centre by 0.1 eV, or by 0.3 for an early metal's d and 0.7 for a metal's p."}, "notes": ["Our DFT code projects the states on free atoms' orbitals, made orthogonal by Löwdin's method, and our own script averages over energy, so counts and shares are approximate.", "A shell's centre is the mean energy of the middle 80% of its filled states, over all its element's atoms, and its marks are the means around their 10% and 90% points. Its count includes its share of the bonds, so a formally empty shell has one too.", "Energies are from the Fermi level, and states are counted down to −12 eV, or −17 for Ta 5d and C 2p. A shell may have gaps between its marks, so its centre is a mean and needn't be a level. Weight in a distant band can pull a mark far out, and the centre too.", "Densities of states are of both spins, and are converged to about 5%, except beside narrow peaks and in dips. Those at the Fermi level are averaged over about 0.1 eV, so beside a steep edge they take in its tail.", "The rest of the states lies in shells that aren't named, such as most elements' outer s, or in no orbital, as between the atoms. Most metals' empty p shells aren't projected on, so their neighbours' counts and shares take in part of that weight.", "These states are calculated without spin–orbit coupling, which would split Au 5d and Ta 5d."], "structure": {"cell": {"a": 3.191, "c": 18.537}, "sites": [["Ta", "2a", 0, 0, 0], ["Ta", "4f", "1/3", "2/3", 0.1302], ["Au", "2b", 0, 0, 0.25], ["C", "4f", "1/3", "2/3", 0.5718]], "relaxed_in": "r²SCAN", "starting_structure": "a calculated one from the Open Quantum Materials Database"}, "values": {"filled_shells": {"Ta 5d": {"electrons_per_atom": 3.8, "centre_eV": -4.19, "lower_mark_eV": null, "upper_mark_eV": -0.8}, "Au 5d": {"electrons_per_atom": 9.5, "centre_eV": -4.89, "lower_mark_eV": -6.1, "upper_mark_eV": -3.0}, "C 2p": {"electrons_per_atom": 3.3, "centre_eV": -5.36, "lower_mark_eV": -7.4, "upper_mark_eV": -3.4}}, "states_at_the_fermi_level_per_eV_per_atom": 0.3, "mean_states_per_eV_per_atom_in_ranges_from_the_fermi_level": {"−1.5 to 0 eV": 0.37, "−0.3 to 0 eV": 0.42, "0 to 0.3 eV": 0.3, "0 to 1.5 eV": 0.49}, "shares_at_the_fermi_level_percent": {"Ta 5d": 71, "C 2p": 9, "Au 5d": 8, "the rest": 11}, "states_at_the_fermi_level_per_eV_per_atom_of_its_element": {"Ta 5d": 0.42, "Au 5d": 0.15, "C 2p": 0.083}}, "ground_state": {"method": "r²SCAN", "program": "our DFT code", "energy_above_hull_meV_per_atom": 54, "magnetic_order": "none"}, "notes_on_the_results": {"notes": ["Part of Ta 5d lies far down, among the s bands, which pull its lower mark down to −9.5 eV, so that isn't given as a value.", "Within 1.5 eV of the Fermi level the density of states, per eV and atom and averaged over about 0.1 eV, is highest (0.70) at +0.45 eV. It stays above half of that from +0.23 to +0.97 eV. Within 1.5 eV of the Fermi level it is lowest (0.19) at −0.80 eV."]}, "run_times": {"this_property": ["Our DFT code, r²SCAN single point with density of states (12 atoms, 507 k-points, 2,304-point k-mesh for the density of states): 18 s on 16 vCPUs (AMD EPYC)."]}}